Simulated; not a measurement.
{"formula": "TiPd6Au5", "space_group": "Cmmm", "property": "electric field gradients and quadrupole couplings", "method": {"name": "r²SCAN", "program": "our DFT code", "known_error": "These runs use's own PAW data, which differ from the ground state's."}, "notes": ["The gradients are for atoms at rest. Vzz is the tensor's principal value of largest size. A coupling is the size of eQVzz/h, for the isotope's tabulated quadrupole moment Q (Stone, IAEA, INDC(NDS)-0833, 2021). A site's number counts its element's sites in the structure's order.", "Spin–orbit coupling is left out, which can move the gradients at and beside Au. In our tests it moved some heavy elements' by next to nothing, and Bi's in Bi₂Se₃ by over half."], "caution": "Some of these results are doubtful; see the notes after them.", "values": {"sites": {"Ti": {"Vzz_1e21_V_per_m2": 0.63, "asymmetry": 0.07, "isotope": "49Ti", "quadrupole_coupling_size_MHz": 3.79, "highest_NQR_line_MHz": 0.811}, "Pd1": {"Vzz_1e21_V_per_m2": -6.38, "asymmetry": 0.08, "isotope": "105Pd", "quadrupole_coupling_size_MHz": 102, "highest_NQR_line_MHz": 30.5}, "Pd2": {"Vzz_1e21_V_per_m2": 5.94, "asymmetry": 0.25, "isotope": "105Pd", "quadrupole_coupling_size_MHz": 94.7, "highest_NQR_line_MHz": 28.1}, "Au1": {"Vzz_1e21_V_per_m2": -4.27, "asymmetry": 0.48, "Vzz_axis": "along b", "isotope": "197Au", "quadrupole_coupling_size_MHz": 56.5, "highest_NQR_line_MHz": 29.3}, "Au2": {"Vzz_1e21_V_per_m2": -7.24, "asymmetry": 0.08, "Vzz_axis": "along c", "isotope": "197Au", "quadrupole_coupling_size_MHz": 95.8, "highest_NQR_line_MHz": 47.9}, "Au3": {"Vzz_1e21_V_per_m2": 2.86, "asymmetry": 0.74, "Vzz_axis": "along b", "isotope": "197Au", "quadrupole_coupling_size_MHz": 37.9, "highest_NQR_line_MHz": 20.6}}}, "structure": {"cell": {"a": 4.061, "b": 12.172, "c": 7.731}, "sites": [["Ti", "2a", 0, 0, 0], ["Pd", "4l", 0, 0.5, 0.2365], ["Pd", "8n", 0, 0.1624, 0.2435], ["Au", "2d", 0, 0, 0.5], ["Au", "4i", 0, 0.3344, 0], ["Au", "4j", 0, 0.3345, 0.5]], "relaxed_in": "r²SCAN", "starting_structure": "a calculated one from the Alexandria database"}, "ground_state": {"method": "r²SCAN", "program": "our DFT code", "energy_above_hull_meV_per_atom": 0, "magnetic_order": "none"}, "notes_on_the_results": {"notes": ["By Löwdin's projections in our DFT code, Au1's d orbitals hold 9.74 electrons, and dxy + dx²−y² − (dxz + dyz)/2 − dz² is +0.01, with z along the axis of Vzz; Au2's d orbitals hold 9.67 electrons, and dxy + dx²−y² − (dxz + dyz)/2 − dz² is −0.03, with z along the axis of Vzz; Au3's d orbitals hold 9.75 electrons, and dxy + dx²−y² − (dxz + dyz)/2 − dz² is 0.00, with z along the axis of Vzz. These counts move charge from anions to cations, so they compare only between sites with like neighbours, and to about 0.03 electron. A positive imbalance makes Vzz more positive, but uneven p orbitals, which aren't counted, often outweigh it.", "The gradient at Pd1 and Pd2 is what is left of large parts that cancel. In our repeats of gradients over 0.3 × 10²¹ V/m² that passed our other checks, our DFT code's and VASP's sizes differed by over a quarter at 3 of 36 sites of Pd.", "The gradient at Au1, Au2 and Au3 is less sure than the known error says. Those of linear gold(I) were 11 to 38% too small, and those of square-planar gold(III) up to 1.9 mm/s off, most of all where the measured one is near zero.", "At Ti, Pd1 and Pd2, a coarser mesh of k-points may change the gradient by up to a quarter, or by 0.04 × 10²¹ V/m² where it is small."]}, "run_times": {"this_property": ["Our DFT code, r²SCAN single point with electric field gradients (12 atoms, 960 k-points): 98 s on 4 vCPUs (Intel Xeon).", "Our DFT code, r²SCAN single point with electric field gradients on a coarser k-mesh as a check (12 atoms, 480 k-points): 49 s on 4 vCPUs (Intel Xeon).", "Our DFT code, r²SCAN single point (12 atoms, 480 k-points): 17 s on 16 vCPUs (AMD EPYC).", "Together these used 14 vCPU-minutes."]}}